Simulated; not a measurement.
{"formula": "CdGaON", "space_group": "Pca2_1", "property": "point defect", "of": {"defect": "Co on Ga's site"}, "method": {"name": "r²SCAN supercell at one k-point, searched from several starting structures in PBEsol, relaxed in VASP, given its energies by single points in our DFT code, corrected for its size, and set against HSE06's band edges", "program": "VASP 6.6.1 for the supercells' structures, with our DFT code for their energies, our DFT code for the band edges and the permittivity, and pydefect 0.10.1 for the correction", "known_error": "Twenty-nine levels of Ti to Cu, nearly all in tetrahedral semiconductors, were 0.2 eV from measured ones on average, but both in gaps of over 3.5 eV were 0.8 too high; formation energies were 0.5 eV off for Schottky and Frenkel pairs, nearly all in halides, and a like calculation of neutral oxygen vacancies was 0.8 eV off. All those tests but the oxygen vacancies' had VASP's energies for the supercells, and not our DFT code's. The cells weren't relaxed again in our DFT code, which would usually change the energies only slightly. A capture's relaxation and emission peak are more sensitive to that."}, "notes": ["Charges from +4 to −2 were calculated, in a supercell of 64 atoms whose images lie 10.5 Å apart. There, at one mean-value k-point, away from Γ, VASP relaxed 36 defect structures with PBEsol, and then, with r²SCAN, the best at each charge that the defect held. A relaxation stops, often at its first step in the second functional, once it is predicted to gain under 4 meV more in the first or 8 meV in the second, and that gain is counted. One that runs out of steps may have up to 50 meV left. The size correction (after Kumagai and Oba) uses a static permittivity of 10.1 to 12.8 by axis.", "Where Co has a partly filled d or f shell, its levels are less sure, since r²SCAN misplaces such a shell.", "The remaining notes are on the crystal's structure and ground state.", "The gap of an oxide of Zn, Cd, In or tetravalent Sn in r²SCAN is often half the real one."], "caution": "Some of these results are doubtful; see the notes after them.", "values": {"host_band_gap_eV": 1.65, "stable_charges": [2, 1, 0], "transition_levels": [{"charges": "+2/+1", "above_valence_band_eV": 0.4, "below_conduction_band_eV": 1.26}, {"charges": "+1/0", "above_valence_band_eV": 1.08, "below_conduction_band_eV": 0.57}], "formation_energy_with_fermi_level_at_valence_band_top_eV": {"+3": 0.26, "+2": -0.09, "+1": 0.31, "0": 1.39, "-1": 3.52}, "formation_energy_with_fermi_level_in_mid_gap_eV": 1.13, "growth_for_these_energies": {"chemical_potentials_from_elements_at_0_K_eV": {"Co": 0.0, "Ga": -1.31}, "in_equilibrium_with": ["the phases into which the crystal would decompose, in its place", "elemental Co", "solid GaN from the Materials Project"]}, "unpaired_electrons": {"+2": 0, "+1": 5, "0": 4}, "capture_of_a_carrier": {"charge_before": 0, "captures": "hole", "zero_phonon_line_eV": 1.09, "relaxation_energy_eV": 0.31, "mean_phonon_energy_meV": 68, "huang_rhys_factor": null, "classical_barrier_to_nonradiative_capture_eV": null, "emission_peak_if_radiative_eV": 0.77, "emission_width_at_300_K_eV": 0.37}}, "structure": {"cell": {"a": 5.803, "b": 6.92, "c": 5.347}, "sites": [["Cd", "4a", 0.0711, 0.1448, 0], ["Ga", "4a", 0.0909, 0.6051, 0.0097], ["O", "4a", 0.0479, 0.1516, 0.4268], ["N", "4a", 0.1042, 0.5937, 0.3694]], "relaxed_in": "r²SCAN", "starting_structure": "a calculated one from the Open Quantum Materials Database"}, "ground_state": {"method": "r²SCAN", "program": "our DFT code", "energy_above_hull_meV_per_atom": 51, "magnetic_order": "none"}, "notes_on_the_results": {"notes": ["Aligned by the mean electrostatic potential, HSE06's valence-band top lies 0.55 eV below r²SCAN's, and its conduction-band bottom 0.23 eV above r²SCAN's, whose gap is 0.87 eV with the supercell's settings. Unless it is said below, a deep level stays put while those edges move, so its depth changes by that edge's shift.", "The formation energies and levels are from single points in our DFT code with r²SCAN, at the same k-point, on the structures that VASP relaxed: the perfect cell's and the defect's at charges of +4, +3, +2, +1, 0, −1 and −2. The elements' energies are our DFT code's too, as the chemical potentials are. The structures, the spins, the orbitals that decide which states count and the relaxation that follows a capture are VASP's. So are r²SCAN's own gap and band edges above.", "No negative state was found to be stable in the gap (though the crossing (0/−1) lies only 0.48 eV inside the conduction band).", "At a charge of 0, with four unpaired electrons and 77% of the atoms' spin on one Co, it has 3 N at 1.92 Å and 1 O at 1.92 Å, where Ga had 1 O at 1.92 Å and 3 N at 1.93 Å. At a charge of +1, with five unpaired electrons and 67% of the atoms' spin on one Co, it has 3 N at 1.87 Å and 1 O at 1.88 Å, where Ga had 1 O at 1.92 Å and 3 N at 1.93 Å. At a charge of +2, it has 1 O at 1.76 Å and 3 N at 1.79 Å, where Ga had 1 O at 1.92 Å and 3 N at 1.93 Å.", "By these energies the crystal can't form from N₂ and O₂ at 1000 K and 1 bar (−1.03 eV for N and −1.10 eV for O), so, of the growths that its competing phases allow, the one that needs the least of those gases is taken, whether or not it is the best. These energies put the crystal 48 meV per atom above its competing phases of other formulas, so it is taken as level with them, which narrows the chemical potentials' range or fixes them.", "At a charge of 0 the defect can capture a hole from the valence-band top, which frees 1.09 eV. The atoms then move, by 1.1 amu^½ Å in mass-weighted distance, and give 0.31 eV to phonons, so the emission peaks at 0.77 eV. Of that relaxation, 0.16 eV is the correction for the cell's size, mostly for the ions' polarisation beyond it. The motion and its forces are only those within the cell. By the forces that set off that motion, the phonons' mean energy is 68 meV. That makes the band 0.34 eV wide at half its height in the cold, and 0.37 eV at 300 K. The classical barrier to capture and the Huang–Rhys factor are too sensitive to the small forces that were left on the initial structure to be given. Any error in HSE06's gap passes into these energies. Stiff modes rule the phonons' mean energy, so a Huang–Rhys factor made from it would be a lower bound. This isn't the light of a transition within Co's own d or f shells, which wasn't calculated. In our tests in GaN, this method's emission peaks were 0.15 to 0.9 eV too low.", "With the Fermi level at the valence-band top, the formation energy is 3.57 eV at a charge of +4 and 6.57 eV at −2. By these runs those charges are never stable, and in a larger cell the defect may not keep them.", "With the Fermi level less than 0.04 eV above the valence-band top its energy is below zero, so it would form until it had pushed the Fermi level back.", "At a charge of +3, where it isn't stable, the last carriers may be the band's own, which only so small a cell holds near the defect. The level (+2/+1) lies inside r²SCAN's own valence band, and would leave the gap if it moved with that edge to HSE06's. An electron that might trap itself beside it wasn't sought. Only the nearest neighbours are listed, so longer bonds may be left out."]}, "run_times": {"this_property": ["Our DFT code, r²SCAN single point (16 atoms, 48 k-points): 13 s on 4 vCPUs (Intel Xeon 6975P-C).", "Our DFT code, HSE06 single point (16 atoms, 90 k-points): 99 s on 16 vCPUs (AMD EPYC).", "Our DFT code, r²SCAN single point with band energies (16 atoms, 108 k-points, bands at 4 k-points): 3 s on one H100 GPU.", "Our DFT code, r²SCAN DFPT Γ-point phonons, permittivity and Born charges with their ground state (16 atoms, 120 k-points, 1,188-point k-mesh for the density and further k-points of its own for the field's response): 8.2 min on 16 vCPUs (AMD EPYC).", "pydefect, finite-size charge corrections, 44 runs: 2 to 3 s each on 4 vCPUs, summing to 98 s.", "Our DFT code, r²SCAN single point, 8 runs (64 atoms, 1 k-point): from 19 s (charged cell) to 2.0 min (spin-polarised) on 4 vCPUs (Intel Xeon), summing to 8.2 min.", "Its runs, timed or not, include those on the perfect crystal, and any on an element, but not those behind its hull of competing phases."]}}